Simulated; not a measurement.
{"formula": "HfNi9Zn2", "space_group": "P4/mmm", "property": "magnetic ground state among collinear orders", "method": {"name": "r²SCAN", "program": "dft", "known_error": "On metals of V to Ni other than oxides and halides in our tests, it told rightly whether a magnet has a net moment or is an antiferromagnet in 82 of 96, made strong magnets' net moments 14% too large on average, and gave moments to 13 of 22 that have no magnetic order. Its competing phases and elements may have used any of our builds. Put on one zero, their energies agreed within 0.13 meV per atom in nine of ten, but about one magnetic run in fifty ended in another state."}, "notes": ["The moments are spins alone, and a site's is that within a sphere whose radius is about 0.4 of its atom's shortest bond.", "A label such as Ni1 counts that element's sites, in the structure's order.", "The values with spin–orbit coupling rest on a further run, with no atom moved and the spins started along c. All the others leave it out.", "Moments that are too large can reverse the polarisation's sign, as they do in iron.", "In our tests r²SCAN made most magnetic metals' net moments too large, a few by over half. A weak moment can be several times too large, and even a large one may not be real."], "caution": "Some of these results are doubtful; see the notes after them.", "values": {"magnetic_order": "ferromagnetic", "kind_of_order_is_decided_in_this_method": false, "net_moment_μB_per_formula_unit": 2.85, "magnetisation_T": 0.24, "site_moments_μB": {"Hf": -0.06, "Ni1": 0.08, "Ni2": 0.53, "Ni3": 0.55, "Ni4": 0.29}, "spin_polarisation_at_fermi_level_percent": -65, "with_spin_orbit": {"sizes_of_spin_moments_μB": {"Ni": {"from": 0.1, "to": 0.55}}, "net_spin_moment_μB_per_formula_unit": 2.97}, "without_it_on_the_same_k_points": {"sizes_of_spin_moments_μB": {"Ni": {"from": 0.1, "to": 0.55}}, "net_spin_moment_μB_per_formula_unit": 2.99}, "list_of_orders": [{"order": "parallel spins", "energy_meV_per_magnetic_atom": 0}, {"order": "spins opposed in none of the Ni2–Ni3 pairs at 2.50 Å, none of the Ni2–Ni4 pairs at 3.42 Å, none of the Ni3–Ni3 pairs at 3.45 Å, all of the Ni4–Ni4 pairs at 3.78 Å and all of the Ni3–Ni3 pairs at 7.17 Å", "energy_meV_per_magnetic_atom": 2.1}, {"order": "spins opposed in all of the Ni3–Ni3 pairs at 3.45 Å, all of the Ni4–Ni4 pairs at 3.78 Å and all of the Ni3–Ni3 pairs at 7.17 Å (0.3 to 0.6 μB on only 3/4 of the Ni)", "energy_meV_per_magnetic_atom": 18.5}]}, "structure": {"cell": {"a": 3.615, "c": 10.611}, "sites": [["Hf", "1a", 0, 0, 0], ["Ni", "1c", 0.5, 0.5, 0], ["Ni", "2e", 0, 0.5, 0.5], ["Ni", "2h", 0.5, 0.5, 0.3376], ["Ni", "4i", 0, 0.5, 0.178], ["Zn", "2g", 0, 0, 0.3401]], "relaxed_in": "r²SCAN", "starting_structure": "a calculated one from the Alexandria database"}, "ground_state": {"method": "r²SCAN", "program": "dft", "energy_above_hull_meV_per_atom": 22}, "notes_on_the_results": {"notes": ["By their coarse meshes of k-points, the list's energies can be several meV off.", "The polarisation is averaged over about 0.1 eV, and is negative since it favours the minority spin.", "The magnetic order is undecided, since the lowest states are too close to rank with confidence. One of them has opposed spins and no net moment, and the values are for another.", "This is the lowest state found from 58 collinear starts. The list's distances and energies, per magnetic atom, are from rougher runs with fewer k-points, on the structure relaxed from parallel spins. With the full k-points, and relaxed only where that promised a gain, the best other state lies 1.7 meV per magnetic atom higher. The list leaves out further states, from +33 up. The atoms that count as magnetic here are 8/9 of the Ni."]}}